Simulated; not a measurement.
{"formula": "C4H11N9O8", "space_group": "P-1", "property": "band gap", "method": {"name": "HSE06, without phonons or spin–orbit coupling, but for the values that name the coupling", "program": "dft", "known_error": ""}, "notes": ["Coordinates of k are in the reciprocal axes of the conventional cell."], "structure": {"cell": {"a": 6.146, "b": 8.436, "c": 12.527, "alpha": 109.05, "beta": 103.93, "gamma": 94.28}, "sites": [["C", "2i", 0.2232, 0.3616, 0.3065], ["C", "2i", 0.2426, 0.3109, 0.4582], ["C", "2i", 0.2574, 0.23, 0.5437], ["C", "2i", 0.2727, 0.031, 0.6172], ["H", "2i", 0.1753, 0.9579, 0.1174], ["H", "2i", 0.1194, 0.2698, 0.9229], ["H", "2i", 0.2186, 0.8197, 0.2428], ["H", "2i", 0.219, 0.7068, 0.3232], ["H", "2i", 0.229, 0.783, 0.0443], ["H", "2i", 0.2491, 0.9656, 0.433], ["H", "2i", 0.2551, 0.5733, 0.5627], ["H", "2i", 0.2801, 0.2148, 0.7888], ["H", "2i", 0.2832, 0.5353, 0.9165], ["H", "2i", 0.3182, 0.6724, 0.8584], ["H", "2i", 0.3864, 0.32, 0.9769], ["O", "2i", 0.1615, 0.8387, 0.1079], ["O", "2i", 0.2109, 0.1986, 0.1187], ["O", "2i", 0.2032, 0.4687, 0.1602], ["O", "2i", 0.243, 0.822, 0.3239], ["O", "2i", 0.2576, 0.3248, 0.9144], ["O", "2i", 0.2863, 0.6942, 0.7097], ["O", "2i", 0.3079, 0.963, 0.8104], ["O", "2i", 0.3342, 0.6566, 0.9334], ["N", "2i", 0.2112, 0.3414, 0.1862], ["N", "2i", 0.2299, 0.2319, 0.3457], ["N", "2i", 0.2304, 0.5137, 0.384], ["N", "2i", 0.242, 0.4791, 0.4817], ["N", "2i", 0.2581, 0.0609, 0.5165], ["N", "2i", 0.2736, 0.8706, 0.6153], ["N", "2i", 0.2693, 0.3071, 0.6549], ["N", "2i", 0.2789, 0.1817, 0.6998], ["N", "2i", 0.2909, 0.8485, 0.7166]], "relaxed_in": "r²SCAN+rVV10", "starting_structure": "a measured one from the Crystallography Open Database"}, "values": {"band_gap_eV": 3.19, "gap_type": "indirect", "valence_top_at": "zone-boundary point k = (0, 0.5, 0)", "conduction_bottom_at": "zone-boundary point k = (0.5, 0.5, −0.5)", "least_direct_gap_eV": 3.24, "least_direct_gap_at": "zone-boundary point k = (0, 0.5, 0)", "band_gap_with_spin_orbit_eV": 3.19}, "ground_state": {"method": "r²SCAN+rVV10", "program": "dft", "energy_above_hull_meV_per_atom": 342, "band_gap_eV": 2.26, "magnetic_order": "none"}, "notes_on_the_results": {"notes": ["Spin–orbit coupling doesn't change the gap in r²SCAN on this structure, and so is taken not to change HSE06's.", "The remaining notes are on the crystal's structure and ground state.", "Its volume ends 7% smaller than in the measured structure from which it began. The calculation leaves out thermal and zero-point expansion."]}, "run_times": {"this_property": ["HSE06 single point with band energies (64 atoms, 20 k-points, bands at 6 k-points): 20 s on 32 vCPUs (AMD EPYC).", "r²SCAN single point, 2 runs (64 atoms): 15 s (72 k-points) and 19 s (20 k-points) on 16 vCPUs.", "r²SCAN single point with band energies, 2 runs (64 atoms, 20 k-points): 11 s (bands at 30 k-points) and 23 s (bands at 82 k-points) on 16 vCPUs (AMD EPYC).", "r²SCAN+SOC single point with band energies (64 atoms, 20 k-points, with a search for the band edges over many further k-points): 69 s on 16 vCPUs (Intel Xeon).", "Together these used 47 vCPU-minutes.", "Of these, the runs added for a study of the band edges with spin–orbit coupling (methods run: r²SCAN, r²SCAN+SOC) used 37 vCPU-minutes.", "A calculation may also rest on runs that weren't added for it."]}}